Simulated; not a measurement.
{"formula": "MoPd6Ag", "space_group": "P4/mmm", "property": "Bader charges", "method": {"name": "r²SCAN, with Bader's analysis of the density", "program": "our DFT code", "known_error": "In our tests on over 100 crystals, our DFT code's and VASP's mean charges of an element differed by 0.01 e in the median, and by about 0.3 e at most, in perchlorates, where our DFT code's match a calculation with all the electrons."}, "notes": ["Sites are numbered by element in the order of the structure's list, and are given only where an element's atoms differ by 0.05 e or more.", "A Bader charge is not an oxidation state: in a salt it's usually smaller, and in an alloy it also counts how the atoms share the space.", "Our own script averages the atoms' charges, and gives any maximum of the density on a bond between two like atoms of a non-metal or metalloid to those atoms.", "Electrons between the atoms, as in an electride, count as an atom's unless the density has a maximum there."], "structure": {"cell": {"a": 3.932, "c": 7.836}, "sites": [["Mo", "1a", 0, 0, 0], ["Pd", "1c", 0.5, 0.5, 0], ["Pd", "1d", 0.5, 0.5, 0.5], ["Pd", "4i", 0, 0.5, 0.2379], ["Ag", "1b", 0, 0, 0.5]], "relaxed_in": "r²SCAN", "starting_structure": "a calculated one from the Alexandria database"}, "values": {"mean_charges_e": {"Mo": 1.12, "Pd": -0.2, "Ag": 0.09}, "charges_of_unlike_sites_e": {"Pd1": -0.27, "Pd2": -0.11, "Pd3": -0.21}, "mean_basin_volumes_Å3": {"Mo": 13.2, "Pd": 15.4, "Ag": 15.4}}, "ground_state": {"method": "r²SCAN", "program": "our DFT code", "energy_above_hull_meV_per_atom": 8, "magnetic_order": "none"}, "run_times": {"this_property": ["Our DFT code, r²SCAN single point with Bader charges (8 atoms, 784 k-points): 21 s on 4 vCPUs (AMD EPYC)."]}}